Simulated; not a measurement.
{"material": "amorphous Ge₃₄Se₅₀Te₁₆", "nominal_atomic_percent": {"Ge": 34.0, "Se": 50.0, "Te": 16.0}, "how_its_cells_were_made": "A learned potential (a NEP) cooled 6 melts of about 100 atoms (starting temperature 1200 K) at 0.7 K/ps, under 0.3 GPa, and another, PET-MAD, annealed them. VASP, in r²SCAN+rVV10 without spin, then relaxed each glass's atoms and volume at 0 K. The melts were cooled under a load, which was chosen to bring six trial glasses near their measured densities. So fast a quench leaves more disorder than a real glass has, and the composition may really crystallise or unmix.", "cell": "Number 3 of 6. One cell's values scatter about the glass's.", "atoms_in_the_cell": {"Ge": 34, "Se": 50, "Te": 16}, "structure": {"method": "A learned potential's quench, last relaxed in r²SCAN+rVV10 by our DFT code.", "cubic_cell_side_angstrom": 14.626, "positions_angstrom": {"Ge": [[11.82, 10.31, 9.46], [5.98, 11.01, 12.41], [1.41, 4.19, 9.12], [11.64, 7.6, 4.58], [0.71, 4.65, 4.57], [10.22, 13.79, 14.36], [4.74, 9.11, 0.78], [6.02, 14.42, 13.39], [11.39, 13.22, 7.56], [6.97, 7.43, 12.8], [10.02, 1.17, 1.48], [3.4, 14.18, 1.14], [6.21, 10.26, 8.8], [13.67, 7.32, 9.57], [6.25, 1.33, 2.05], [2.89, 11.11, 3.15], [8.86, 7.91, 1.69], [2.35, 0.75, 9.35], [11.1, 14.01, 4.54], [14.43, 6.96, 7.23], [13.05, 11.55, 0.5], [6.23, 5.96, 1.35], [7.52, 3.81, 7.93], [10.5, 6.96, 12.36], [10.9, 2.79, 13.04], [11.0, 10.91, 2.67], [14.4, 12.83, 9.36], [8.89, 5.53, 5.36], [14.21, 10.42, 11.98], [4.36, 11.1, 5.89], [2.63, 2.44, 2.64], [2.82, 1.99, 12.95], [5.15, 1.98, 8.57], [13.84, 4.93, 12.58]], "Se": [[0.98, 2.29, 4.34], [6.8, 1.77, 6.92], [11.38, 7.94, 9.59], [11.9, 10.92, 11.73], [12.76, 13.72, 14.35], [5.14, 11.65, 3.7], [10.08, 11.32, 8.26], [10.32, 7.06, 6.47], [12.45, 14.2, 9.45], [0.15, 10.18, 14.25], [12.61, 6.69, 13.55], [4.6, 0.22, 10.04], [0.57, 8.44, 11.01], [9.82, 14.61, 6.49], [0.97, 1.43, 11.09], [13.28, 2.71, 13.11], [8.59, 5.7, 2.99], [2.98, 2.43, 7.69], [3.65, 14.1, 13.09], [0.79, 12.39, 11.44], [9.83, 3.37, 5.68], [12.73, 12.68, 5.69], [6.01, 3.83, 9.79], [10.19, 0.66, 12.34], [10.01, 9.34, 4.11], [13.85, 10.76, 8.29], [13.33, 11.34, 2.88], [8.26, 6.04, 14.26], [2.76, 8.96, 2.07], [8.15, 9.03, 9.44], [6.64, 13.84, 1.0], [6.85, 12.4, 7.97], [10.22, 3.41, 0.58], [5.22, 9.14, 6.94], [1.61, 12.74, 2.08], [4.6, 12.87, 7.45], [4.41, 11.15, 14.22], [1.32, 13.83, 7.86], [4.64, 10.26, 10.6], [6.42, 8.41, 2.39], [1.62, 1.35, 0.73], [7.17, 13.0, 11.91], [13.57, 5.01, 10.2], [11.0, 10.27, 0.4], [1.54, 4.81, 13.21], [8.28, 1.73, 3.16], [2.06, 10.79, 5.38], [4.43, 1.14, 3.6], [6.86, 5.66, 6.58], [9.62, 12.8, 3.07]], "Te": [[14.57, 5.82, 2.34], [7.12, 2.08, 13.0], [5.33, 3.04, 0.23], [3.05, 5.68, 5.14], [13.89, 8.67, 5.34], [11.87, 5.73, 2.76], [13.57, 4.62, 6.48], [9.81, 4.49, 11.4], [3.29, 4.92, 2.32], [7.02, 6.91, 10.2], [2.29, 6.62, 7.92], [8.04, 9.71, 13.22], [12.04, 1.31, 3.18], [3.14, 4.86, 11.19], [4.51, 7.13, 13.71], [10.09, 3.76, 8.28]]}}, "density": {"method": "The volume that VASP's r²SCAN+rVV10 gave after the learned potential's quench.", "known_error": "It was about 4% under the measured density in 32 chalcogenide glasses and films.", "g_per_cm3": 4.49}, "thermal_conductivity": {"method": "Calculated by the harmonic theory of Allen and Feldman, in r²SCAN+rVV10 without spin, by our plane-wave PAW DFT code. That relaxed the cell's atoms again at its volume, to 0.003 eV/Å, and found its force constants by perturbation theory, at 300 eV and Γ. They were interpolated to 4×4×4 wavevectors, with the long-ranged forces of the Born charges. A mode's diffusivity sums its couplings to the others by the heat flux, and we gave that sum's delta function a Gaussian's standard deviation of 0.37 meV, which is four spacings of the lower half of the modes. The modes have Bose–Einstein statistics, and the structure is frozen at every temperature. Anharmonicity, the long free paths of sound waves, any electrons' heat and a film's interfaces are left out.", "known_error": "It usually reads low, and it failed its check on changes. For about 35 chalcogenide glasses and films at room temperature, it gave a median of about 0.75 of the measured value, and 0.6 to 1.15 for eight in ten. Most bulk selenides read about 0.7, as did Ge₂Sb₂Te₅, the best-measured film, while one laboratory's films and two Te-rich glasses mostly read high. It followed the changes among bulk Ge–Ga–Se glasses, but among like tellurides it did worse than assuming none. Other temperatures are unchecked, and many such glasses soften or crystallise below 600 K.", "at_300_k_w_per_m_k": 0.158, "along_x_y_and_z_at_300_k_w_per_m_k": [0.132, 0.146, 0.196], "by_temperature_w_per_m_k": {"100 K": 0.142, "150 K": 0.151, "200 K": 0.155, "250 K": 0.157, "300 K": 0.158, "400 K": 0.159, "500 K": 0.16, "600 K": 0.16}}, "dielectric_response": {"method": "Perturbation theory in r²SCAN+rVV10 by our DFT code, on one shifted k-point, with the ions' part from the harmonic modes at Γ. One soft mode can dominate that part in a cell.", "known_error": "These weren't checked against measurements, and defect levels in a quenched cell's gap can inflate them. In 99 chalcogenide cells the electronic constant was a median 6% above that of a method in VASP, and the static one 9%. In this cell, the program warned that the k-points may be too few for this response.", "electronic_dielectric_constant": 8.04, "static_dielectric_constant": 15.2, "mean_born_charges_e": {"Ge": 2.39, "Se": -1.46, "Te": -0.52}}, "run_times": ["r²SCAN+rVV10 relaxation, perturbation theory with a field and Allen–Feldman sums in our DFT code (100 atoms): 1,073 s on 16 vCPUs (AMD EPYC)."]}